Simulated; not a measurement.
{"formula": "CrB2", "space_group": "P6/mmm", "property": "relaxed structure and ground state", "method": {"name": "MS2", "program": "VASP 6.6.1", "in_general": "The crystal is relaxed with density functional theory in VASP, a plane-wave PAW code, using MS2, a meta-GGA functional, with spin. DFT starts from a learned potential's guess (PET-MAD or PET-OMat) where that lies near the starting structure, and from the starting structure too where the guess goes far. A few collinear magnetic orders are tried wherever a moment survives, and the relaxation keeps the starting symmetry unless such an order lowers it. All this is at 0 K, for perfectly ordered crystals, without zero-point energy, spin–orbit coupling, a Hubbard U or long-range dispersion forces. VASP gives the energies, forces and stresses, and our own optimiser moves the atoms and the cell, with the stress corrected for the finite cutoff. In our tests, runs on one structure settled in states up to 0.17 eV per atom apart, and volumes were up to 8% too small.", "caveats": ["In our tests on magnetic metals, MS2's runs in VASP on one structure settled in states up to 0.17 eV per atom apart."]}, "structure": {"cell": {"a": 2.948, "c": 3.079}, "sites": [["Cr", "1a", 0, 0, 0], ["B", "2d", "1/3", "2/3", 0.5]], "relaxed_in": "MS2", "starting_structure": "a measured one from the Crystallography Open Database", "before_relaxation": {"space_group": "P6/mmm", "cell": {"a": 2.97, "c": 3.07}, "sites": [["Cr", "1a", 0, 0, 0], ["B", "2d", "1/3", "2/3", 0.5]]}}, "values": {"volume_Å3_per_atom": 7.72, "density_g_per_cm3": 5.28, "formation_energy_eV_per_atom": -0.322, "band_gap_eV": 0.0, "magnetic_order": "antiferromagnetic", "net_spin_moment_μB_per_formula_unit": 0.0, "largest_atomic_spin_moment_μB": 1.52}, "measured": ["Measured at an unlisted temperature: a = 2.970 Å and c = 3.070 Å (Post et al., Acta Metallurgica, 1954; COD 1510641). The relaxed volume is 1.2% smaller."], "notes_on_the_results": {"notes": ["Relaxed CrB₂: space group P6/mmm, 3 atoms in the primitive cell, 7.72 Å³ per atom, 5.28 g/cm³", "Neighbours: Cr has 12 B at 2.30 Å and 8 Cr (6 at 2.95 and 2 at 3.08 Å). B has 3 B at 1.70 Å and 6 Cr at 2.30 Å.", "Formation energy: −0.322 eV per atom, from antiferromagnetic bcc Cr (space group Im-3m) and α-rhombohedral B (space group R-3m).", "Magnetism: antiferromagnetic, with no net moment. Spins are opposed in 2/3 of the Cr–Cr pairs at 2.95 Å and in none at 3.08 Å. The spins form alternating (100) layers, 2.6 Å apart. The moments within atomic spheres, whose radii are about 0.4 of each atom's shortest bond and so grow with it, are Cr ±1.52 μB.", "This is the lowest state found from 13 collinear starts. On the structure relaxed from parallel spins, rougher runs with fewer k-points give the states these energies in meV per Cr, by the share of Cr–Cr pairs that are opposed: this order (2/3 at 2.97 Å, none at 3.07 Å and 2/3 at 5.14 Å), −22; parallel, 0; 2/3 at 2.97 Å, none at 3.07 Å and 1/3 at 5.14 Å, +13.5; none at 2.97 Å, half at 3.07 Å and none at 5.14 Å, +43. With each relaxed and with the full k-points, this state lies 30 meV per Cr below parallel spins. The list leaves out further states, from +58 up.", "This order strains the crystal by up to 0.6%, which is averaged out in the structure above.", "Band gap (MS2): none, so it is a metal. The density of states at the Fermi level, averaged over about 0.1 eV, is 0.34 per eV per atom."]}, "run_times": {"this_calculation": ["VASP, MS2 single point, 19 runs: from 40 s (3 atoms, 1,210 k-points, light settings) to 17 min (12 atoms, 360 k-points, spin-polarised, light settings) on 4 vCPUs, summing to 74 min.", "The learned potential PET-OMat, finite-difference Hessian to precondition DFT's relaxation, 5 runs: from 9 s (3 atoms) to 10 s (6 atoms) on 4 vCPUs (AMD EPYC), summing to 48 s.", "VASP, MS2 relaxation (3 atoms, 10×10×10 k-mesh, spin-polarised, 4 steps): 5.1 min on 4 vCPUs (Intel Xeon).", "VASP, MS2 relaxation, 4 runs (spin-polarised): from 3.3 min (3 atoms, 5,508 k-points, 3 steps) to 8.7 min (6 atoms, 392 k-points, 4 steps) on 16 vCPUs, summing to 25 min.", "VASP, MS2 single point with band energies (6 atoms, 972 k-points, bands at 394 k-points, spin-polarised): 6.2 min on 16 vCPUs (Intel Xeon).", "Together these used 14 vCPU-hours."]}}